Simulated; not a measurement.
{"film": "amorphous In–Ga–Zn oxide (In:Ga:Zn = 1:4:1)", "defect": "one added H", "method": "Plane-wave PAW DFT in VASP 6.6.1, with the potentials In_d, Ga_d_GW, Zn, O and H, at 450 eV, in a periodic amorphous cell of about 72 metal atoms, made self-consistent at the one k-point (¼, ¼, ¼). Each run begins with a rough one in PBEsol, which in a charged cell gives a BRMIX warning, as it starts from neutral atoms. Every run is a single point at a structure that r²SCAN relaxed in our DFT code, in a cell that a learned potential had quenched. A defect's structure is a minimum from a search about one site. It needn't be the lowest there, nor its charge the stable one. The cell has one defect for about 100 O, and a uniform background cancels any charge. Its O are matched to the perfect film's by the least movement, which also names any vacant site, and a distance from the defect is from the nearest of that site and its H. r²SCAN and LAK are meta-GGAs, and HSE06 is a screened hybrid. A shift is a core electron's binding energy, as XPS sees it, less its element's mean in the perfect cell. An initial-state shift has no hole, and is that of the depth of r²SCAN's 1s level, for the metals too. A shift with the hole comes from the cost in total energy of taking an electron from one atom's O 1s, In 3d, Ga 2p or Zn 2p shell and out of the cell, while the valence electrons relax, without spin, and the atoms and the other core electrons are held. That cost less the 1s level's depth is set against its mean over eight O, or two atoms of that metal, drawn at random from the perfect cell, and the difference is added to the initial-state shift. A defect's cell is aligned with the perfect one on the levels of the half of the atoms that lie furthest from the defect. The atoms described are any hydroxyl's O, the nearest metal to any H on metal and, where electrons are trapped, the nearby metal or pair of metals whose spheres gain most s electrons in r²SCAN. Beside an H, those must also match the metals that hold the electrons in our DFT code. If that leaves no O or no metal, the most changed one is added, which is that within 4 Å whose 1s level the defect moves most, up or down. In, Ga and Zn count as bonded to O within 2.65, 2.35 and 2.5 Å, and to H within 2.45, 2.2 and 2.25, and H to O within 1.3.", "film's_making": "The film is modelled by 8 cubic, periodic and stoichiometric cells of 174 atoms, with no surface and no hydrogen of their own. A learned potential cooled each from a melt, at 10 K/ps from 1,900 to 700 K, at no pressure. r²SCAN relaxed the cells to zero pressure, though a cube keeps a shear stress of about 1 GPa, and aged them: it put a vacancy (neutral, and +2) or a proton at each O, or a hydride beside each metal atom, relaxed, undid that and relaxed again, and kept any form that was over 0.04 eV lower with no O–O or metal–metal bond. A wider search can still find lower ones. A sputtered or ALD film isn't made so, and its structure may differ.", "known_errors": "An initial-state shift can have the wrong sign beside a defect: in our first 450 or so defects, r²SCAN's hole added 0.4 to 1.0 eV at a hydroxyl, and took 0.3 to 1.0 eV from a metal with trapped electrons, 0.2 ± 0.1 from a hydride's metal and 0.1 ± 0.2 from an O beside a vacancy. Beside a charged defect that was alone, with no free carriers, the shifts would be roughly 0.2 eV higher for each positive charge and lower for each negative one, which can be 100% of them, and that isn't added. The few drawn atoms leave the zero of the shifts with a hole unsure by about 0.04 eV, or 8% of a shift of 0.5 eV. In five defects' cells, a cutoff of 600 eV or four k-points moved r²SCAN's shifts by at most 0.01 eV, or 2% of their mean size. Between gases, such shifts were within about 5% of those of PySCF with all electrons, though each metal had only two or three gases. No larger cell was tried, and no second code has repeated a film.", "lab_check": "Against hydroxyls' measured O 1s shifts in eight crystalline hydroxides and oxyhydroxides, r²SCAN's were 14% (0.16 eV) off on average, mostly too small, which passes our bar of 25%. LAK's and HSE06's were 12% off. In amorphous InGaZnO₄, ZnGa₂O₄ and ZnAl₂O₄, seven separations of O 1s from a metal's line, less the same in that metal's own oxide, were 92% (0.23 eV) off in r²SCAN, which misses that bar, though the sources themselves scatter by 0.1 to 0.3 eV. The shifts of metal–metal bonds in GaSe and InSe had the right sign and were 33% too small, but are too few for a test. No shift at a vacancy or a hydride was checked.", "series": "XPS shifts: added H atoms in amorphous In–Ga–Zn oxide (In:Ga:Zn = 1:4:1)", "cell": {"name": "cell 6, site 136", "atoms_with_no_defect": "In12 Ga48 Zn12 O102", "side_Å": 13.08, "film's_density_g/cm³": 5.53}, "charge": "+1", "hydrogen_is": "a hydroxyl", "atoms_within_4_Å_of_the_defect_or_described_below,_by_their_numbers_in_this_cell,_xyz_in_Å": "H 174: 0.00 0.00 0.00; O 94: -0.86 0.15 0.44; O 86: 2.18 0.24 -0.56; Ga 32: -2.11 -1.00 -0.48; Ga 57: 2.20 -1.19 0.59; O 85: 0.80 -2.37 0.60; In 10: -0.80 2.32 0.82; O 137: -1.74 -0.32 -2.17; O 136: 1.69 -0.42 2.20; Zn 71: 0.12 -1.58 2.35; O 161: -0.48 2.70 -1.24; In 0: -0.89 1.40 -2.85; O 74: -1.77 -2.04 2.22; O 95: 1.15 0.20 -3.30; Ga 23: 2.69 -0.19 -2.33; O 130: -0.47 2.03 2.97; O 117: -2.21 -2.69 -1.21; O 114: -3.72 -0.20 0.07; Zn 66: 3.27 1.86 -0.54; O 109: 0.89 3.45 1.34", "about_this_form": ["The film doesn't go back once this defect is undone, so its changes include a lasting rearrangement."], "atoms": [{"line": "O 1s of atom 94", "is": "a hydroxyl's O", "neighbours_(and_how_many_O_each_metal_has)": "Ga at 1.93 Å (4 O), In at 2.21 Å (5 O); H at 0.974 Å", "from_the_defect_Å": 0.97, "in_the_perfect_film": "Ga at 1.84 Å (4 O), Zn at 2.03 Å (4 O), In at 2.07 Å (5 O)", "moved_from_there_Å": 0.38, "initial-state_shift_in_r²SCAN_eV": 1.07, "of_which_the_change_from_the_perfect_film_eV": 1.37, "shift_with_the_hole_eV": {"r²SCAN": 1.62, "LAK": 1.72, "HSE06": 1.66}}, {"line": "Ga 2p of atom 32", "is": "the most changed metal within 4 Å", "neighbours": "O at 1.85, 1.86, 1.89 and 1.93 Å; nearest metal Ga at 2.87 Å", "from_the_defect_Å": 2.38, "in_the_perfect_film": "O at 1.84, 1.87, 1.87 and 1.90 Å; nearest metal Ga at 2.86 Å", "moved_from_there_Å": 0.13, "initial-state_shift_in_r²SCAN_eV": 0.38, "of_which_the_change_from_the_perfect_film_eV": 0.47, "shift_with_the_hole_eV": {"r²SCAN": 0.37, "LAK": 0.38, "HSE06": 0.4}}], "other_atoms_within_4_Å": {"columns": "the atom (and its neighbours), its distance from the defect in Å, its initial-state shift in r²SCAN, and the change in that from the perfect film, in eV", "rows": ["O 86 (Ga2Zn) 2.26 -0.04 -0.01", "Ga 57 (4 O) 2.57 -0.54 -0.01", "O 85 (InGaZn) 2.57 -1.09 0.01", "In 10 (5 O) 2.59 0.48 0.30", "O 137 (InGa2) 2.80 -0.44 -0.14", "O 136 (InGaZn) 2.81 -0.55 -0.02", "Zn 71 (5 O, was 4 O) 2.83 -0.28 0.23", "O 161 (In2Ga) 3.01 0.11 -0.01", "In 0 (5 O, was 4 O) 3.30 0.22 0.01", "O 74 (Ga2Zn) 3.50 0.00 0.30", "O 95 (InGa2, was Ga3) 3.50 -0.40 0.11", "Ga 23 (4 O) 3.56 -0.44 -0.13", "O 130 (InGa2) 3.62 -0.03 0.20", "O 117 (Ga3) 3.69 -0.28 0.07", "O 114 (InGa2) 3.73 0.63 0.47", "Zn 66 (4 O) 3.80 0.05 -0.08", "O 109 (InGa2) 3.80 0.01 -0.02"]}, "initial-state_shifts_in_r²SCAN_of_the_cell's_101_O_other_than_a_hydroxyl's": {"mean_change_from_the_perfect_film_of_the_11_within_4_Å_eV": 0.09, "greatest_eV": {"here": 1.03, "at_the_same_sites_in_the_perfect_film": 0.88}, "number_over_+0.8_eV": {"here": 2, "at_the_same_sites_in_the_perfect_film": 1}}, "rough_addition_to_the_shifts_beside_the_defect_if_it_were_alone,_with_no_background_or_free_carriers,_as_a_point_charge_in_the_film's_calculated_static_permittivity_eV": 0.21, "mean_seconds_for_one_hole_on_16_vCPUs,_with_the_last_two_starting_from_r²SCAN's_orbitals": {"the start in PBEsol": 290, "r²SCAN": 460, "LAK": 470, "HSE06": 2779}, "run_times": ["r²SCAN ground state, with core levels and field gradients, in VASP, 2 runs (174 to 175 atoms): 579 to 980 s each on 16 vCPUs (AMD EPYC, Intel Xeon).", "single points with a core hole in r²SCAN, then LAK, then HSE06, in VASP, 2 runs (175 atoms): 3,820 to 4,178 s each on 16 vCPUs (Intel Xeon).", "LAK ground state, with core levels and field gradients, in VASP (175 atoms): 961 s on 16 vCPUs (AMD EPYC).", "HSE06 ground state, with core levels and field gradients, in VASP (175 atoms): 3,376 s on 16 vCPUs (AMD EPYC)."]}